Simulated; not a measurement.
{"formula": "K2PaIr3O12", "space_group": "C2", "property": "relaxed structure and formation energy", "method": {"name": "r²SCAN", "program": "dft", "known_error": "On compounds of Pa to Cm in our tests, with or without rVV10, it missed over 50 measured formation enthalpies by 0.07 to 0.08 eV per atom and 147 volumes by 2.2% on average. Its competing phases and elements may have used any of our builds. Put on one zero, their energies agreed within 0.13 meV per atom in nine of ten, but about one magnetic run in fifty ended in another state."}, "notes": ["A learned potential took the relaxation's first steps, and DFT finished it. No distortion of lower symmetry was looked for, except any that an order of spins or orbitals brings, so the crystal may be unstable against one.", "The values leave out spin–orbit coupling.", "The hull is built from a list of measured and predicted phases of these elements, in the same method. Most of those were relaxed by a learned potential and then loosely by DFT, which in a few left the potential's cell as it was.", "In our tests the cohesive energies of 22 transition metals missed by 0.4 eV per atom on average, and a compound carries its elements' errors in proportion.", "In our tests the cohesive energies of Th to Cm missed by up to 1 eV per atom.", "A label such as Ir1 counts that element's sites, in the structure's order.", "The formation energy is relative to bcc K, tetragonal Pa, fcc Ir and O₂ molecules.", "Our list of phases has no other structure of this formula, so none was compared.", "Few compounds of Pa have been made, so a missing competing phase is likelier than usual.", "Protactinium has no stable isotope, so this crystal is radioactive.", "Without a U, r²SCAN can turn an insulating oxide or halide with moments into a metal.", "The magnetic orders were compared without spin–orbit coupling, which is strong on Ir, and can change which is lowest.", "r²SCAN can give a metal moments that are too large, or that the real one lacks, and can choose the wrong order."], "caution": "Some of these results are doubtful; see the notes after them.", "structure": {"cell": {"a": 12.445, "b": 7.201, "c": 7.534, "beta": 123.61}, "sites": [["K", "4c", 0.11, 0, 0.8399], ["Pa", "2a", 0, 0.4358, 0], ["Ir", "2b", 0, 0.4298, 0.5], ["Ir", "4c", 0.2499, 0.677, 0.5012], ["O", "4c", 0.0759, 0.4158, 0.8023], ["O", "4c", 0.1135, 0.6229, 0.5344], ["O", "4c", 0.1156, 0.2325, 0.5408], ["O", "4c", 0.1299, 0.2149, 0.1963], ["O", "4c", 0.1398, 0.6409, 0.1962], ["O", "4c", 0.1923, 0.927, 0.4634]], "relaxed_in": "r²SCAN", "before_relaxation": {"source": "a calculated one from the Alexandria database", "space_group": "R-3m", "cell": {"a": 7.266, "c": 18.843}, "sites": [["K", "6c", 0, 0, 0.3742], ["Pa", "3a", 0, 0, 0], ["Ir", "9d", 0.5, 0, 0.5], ["O", "18h", 0.1296, 0.8704, 0.1787], ["O", "18h", 0.1429, 0.8571, 0.9364]]}}, "values": {"formation_energy_eV_per_atom": -1.542, "energy_above_hull_meV_per_atom": 71, "cohesive_energy_eV_per_atom": 5.07, "band_gap_eV": 0.0, "states_at_fermi_level_per_eV_per_atom": 0.19, "unenhanced_sommerfeld_coefficient_mJ_per_K2_per_mol_of_atoms": 0.44, "density_g_per_cm3": 6.37, "volume_Å3_per_atom": 15.62, "magnetic_order": "antiferromagnetic", "kind_of_order_is_decided_in_this_method": false, "net_moment_μB_per_formula_unit": 0.0, "formation_energy_with_spin_orbit_eV_per_atom": null, "band_gap_with_spin_orbit_eV": null, "states_at_fermi_level_with_spin_orbit_per_eV_per_atom": null, "dimensions_of_bonding": 3, "is_polar": true, "nearest_neighbours_Å": {"Ir–O": 1.89, "Pa–O": 2.13, "K–O": 2.84}, "neighbours": {"K": "11 O at 2.84 to 3.59 Å [1 more O at 3.79 Å]", "Pa": "6 O (2 at 2.13 and 4 at 2.16 Å) [PaO₆ octahedron, angles 85 to 94°]", "Ir1 and Ir2": "6 O at 1.89 to 1.93 Å [IrO₆ octahedron, angles 85 to 95°]", "O1 and O4": "1 Ir at 1.93 Å, 1 Pa at 2.16 Å and 2 K at 2.99 to 3.35 Å", "O2": "2 Ir at 1.89 and 1.90 Å (142° apart) and 1 K at 3.58 Å", "O3": "2 Ir at 1.91 and 1.92 Å (141° apart) and 2 K at 2.84 and 3.16 Å", "O5": "1 Ir at 1.93 Å, 1 Pa at 2.13 Å and 1 K at 3.43 Å", "O6": "2 Ir at 1.90 Å (143° apart) and 2 K at 3.18 and 3.55 Å"}, "shortest_distances_of_other_pairs_Å": {"Ir–Ir": 3.58, "Pa–Ir": 3.73, "K–Ir": 3.76, "K–Pa": 3.87}, "lowest_mixture_of_other_formulas": [{"formula": "K2Ir3O9", "space_group": "I23", "share_of_atoms": 0.583, "formation_energy_eV_per_atom": -1.105, "structure_is_by_analogy": true}, {"formula": "K2Pa4O11", "space_group": "R-3c", "share_of_atoms": 0.236, "formation_energy_eV_per_atom": -3.594, "structure_is_by_analogy": true}, {"formula": "IrO2", "space_group": "P4_2/mnm", "share_of_atoms": 0.125, "formation_energy_eV_per_atom": -0.949, "structure_is_from": "the Materials Project"}, {"formula": "O2", "space_group": "C2/m", "share_of_atoms": 0.056, "formation_energy_eV_per_atom": -0.028, "structure_is_from": "the Materials Project"}], "energy_above_that_mixture_meV_per_atom": 71}, "notes_on_the_results": {"notes": ["The states at the Fermi level are averaged over about 0.1 eV. Its bands overlap so little that this average may be what gives it most of them, so they and the Sommerfeld coefficient are only rough.", "The crystal's relaxation began in space group R-3m with 18 atoms in the primitive cell, and didn't keep that symmetry.", "Through its 6 O, Pa shares corners with 6 Ir. Through its 6 O, each Ir shares corners with 2 Pa and 4 Ir (Ir–O–Ir 141 to 143°). That count leaves out K.", "The magnetic order is undecided, since the lowest states are too close to rank with confidence.", "Against the structure on which the magnetic orders were first compared, the lowest one's relaxation shifts atoms by up to 0.47 Å.", "It has no gap, as the valence and conduction bands overlap, by at least 0.14 eV."]}, "run_times": {"relaxation_and_ground_state": ["The learned potential PET-MAD, first guess at the structure, which DFT may not use (18 atoms): 17 s on 4 vCPUs (Intel Xeon).", "r²SCAN single point, 3 runs (18 atoms): from 14 s (4×4×4 k-mesh, light settings) to 32 s (50 k-points, spin-polarised) on 4 vCPUs (Intel Xeon), summing to 70 s.", "r²SCAN single point, 10 runs (spin-polarised): from 16 s (36 atoms, 32 k-points, light settings) to 2.3 min (36 atoms, 216 k-points) on 16 vCPUs, summing to 6.6 min.", "r²SCAN relaxation, 3 runs (spin-polarised): from 57 s (18 atoms, 162 k-points, 8 steps) to 4.5 min (36 atoms, 72 k-points, 12 steps) on 16 vCPUs (Intel Xeon), summing to 6.5 min.", "r²SCAN single point, 4 runs (36 atoms, spin-polarised): from 45 s (32 k-points, light settings) to 17 min (216 k-points) on 16 vCPUs, summing to 37 min.", "r²SCAN relaxation (36 atoms, 72 k-points, spin-polarised, 9 steps): 11 min on 16 vCPUs (Intel Xeon).", "r²SCAN single point with band energies, 2 runs (36 atoms, 216 k-points, spin-polarised): 3.4 min (bands at 25 k-points) and 5.8 min (bands at 148 k-points) on 16 vCPUs (Intel Xeon).", "r²SCAN single point with density of states (36 atoms, 32 k-points, 256-point k-mesh for the density of states, spin-polarised): 1.9 min on 16 vCPUs (Intel Xeon).", "r²SCAN+SOC single point with density of states (36 atoms, 32 k-points, 256-point k-mesh for the density of states): 5.2 min on 16 vCPUs (Intel Xeon).", "r²SCAN+SOC single point with band energies (36 atoms, 32 k-points, bands at 14 k-points): 97 s on 16 vCPUs (Intel Xeon).", "Together these used 21 vCPU-hours."]}}